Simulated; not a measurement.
{"material": "amorphous LaAlO₃", "defect": "Si in place of O", "method": "These results are calculated by density functional theory, in the hybrid HSE06 unless a key names another functional. The film is modelled by 6 periodic cells, with no surface, which were chosen from 8 for a low energy and a wide gap. First the learned potential PET-MAD-S 1.6 quenched them from the melt at about 60 K/ps, with springs to keep hot anions from pairing. r²SCAN then aged each by keeping whichever of over 100 local disturbances lowered it, and r²SCAN+rVV10 relaxed it to zero stress. Plain r²SCAN then relaxed its atoms once more. Each site is a random O atom of a cell. The film only relaxes about the defect, and isn't melted or annealed with it, so an impurity that was there during growth may be bonded otherwise. Our plane-wave PAW DFT code relaxed each charge at fixed volume and spin, first in r²SCAN (500 eV) from distorted starts and from the neighbouring charges' structures, and then in HSE06 (450 eV) from the best of those, at the k-point (¼, ¼, ¼), with Γ too for the band edges. Spin–orbit coupling and zero-point motion are left out. Charged cells have Kumagai and Oba's correction, and vertical levels that of Gake et al., both in our own code, with the film's dielectric constants from perturbation theory in r²SCAN, at Γ in one to three of its cells.", "known_error": "In our tests, mostly on vacancies, H and main-group guests in oxides and nitrides, a site's thermodynamic level in HSE06 moved by 0.05 eV in VASP at the same structures (root mean square), by 0.2 in a cell four times as large, and by 0.2 with 60% more starts, which moved a mean of six sites by 0.1. Most hardly moved, and a few by 1 eV or more. Those starts moved HSE06's vertical levels by 0.4 eV, and formation energies in both HSE06 and r²SCAN by 0.2, apart from two sites in Si₃N₄. Where we compared them, HSE06's gaps of such cells lay from about 1.5 eV under measured ones (SiO₂ and AlN) to about 1 over (Nb₂O₅), so whether a level near an edge is in a real film's gap isn't settled.", "check_against_measurements": "In HSE06, eleven vertical levels in amorphous oxides were 0.9 eV from measured absorption, photoemission and detrapping energies (root mean square), which misses our bar of 0.6, though an absorption also has the attraction that these leave out. The error in a change was 1.2 eV, against 2.1 for predicting none. HSE06's thermodynamic levels in two silicate glasses failed against redox potentials in melts: under 80% of pairs were in order, and changes were worse than predicting none. A melt compensates each charge and these cells don't, and the errors follow the defect's charge, by about 1 eV for each unit.", "definitions": "A level is the Fermi level at which two relaxed charges are equal in energy, whatever barrier lies between them. A vertical level keeps the atoms of its first charge, and has no attraction between electron and hole. Each method's edges are its own highest filled and lowest empty levels of the same cell with nothing added. They can be tail states, and they and the film's own traps can lie on the miscoordinated atoms that a fast quench leaves. U is the level at which a charge gains an electron less that at which it loses one. It is given only at sites where every carrier is on or beside the defect, so its mean needn't be the difference of the mean levels. A carrier counts as spread if under about half of it lies in a sphere of 15 atoms' volume. So small a cell can't hold a shallow, hydrogen-like state. A state with no unpaired electron is spin-restricted. Each method has its own state of each charge, which is the lowest that it found, except that one with a spread carrier has to be 0.7 eV lower to count, and one with a carrier trapped elsewhere 0.5 eV. Charges that weren't tried can be lower, as the film itself can trap further carriers. A bond is any contact within 0.45 Å of the covalent radii's sum that no third atom bridges at over 80°. Formation energies have the Fermi level at the method's own valence edge, and exchange atoms with Si and O₂ molecules. They leave out what the glass itself gained, where undoing the defect shows a gain. An atom's spin or share is that in its Voronoi cell.", "charges_tried": ["+2", "+1", "0", "−1", "−2"], "site": "2 of 6", "place_angstrom": [3.58, 5.05, -0.03], "bonds_of_the_O_that_was_there_in_r2scan": "La at 2.28, La at 2.29, La at 2.53, La at 2.74 Å", "the_host_cells_atoms_by_number_of_bonds_in_r2scan": {"Al": {"4": 21}, "La": {"6": 4, "7": 9, "8": 5, "9": 3}, "O": {"3": 17, "4": 43, "5": 3}}, "structure_before_relaxing_made_from_the_r2scan_host": {"lattice_angstrom": [[11.411, -0.065, 0.473], [-0.072, 11.292, -0.058], [0.481, -0.054, 11.593]], "positions_angstrom": {"Al1": [11.92, 5.52, 1.99], "Al2": [7.65, 8.76, 8.84], "Al3": [3.62, 9.73, 10.02], "Al4": [2.26, 4.85, 5.57], "Al5": [9.8, 1.09, 1.59], "Al6": [4.79, 3.87, 7.69], "Al7": [2.15, 7.43, 3.64], "Al8": [1.24, 0.4, 2.74], "Al9": [10.94, 6.61, 10.83], "Al10": [7.54, 11.59, 9.66], "Al11": [1.24, 2.41, 1.08], "Al12": [5.51, 10.56, 7.52], "Al13": [8.91, 5.59, 6.35], "Al14": [5.72, 2.47, 2.83], "Al15": [5.04, 7.95, 3.65], "Al16": [11.21, 4.38, 7.81], "Al17": [11.03, 9.11, 3.89], "Al18": [5.98, 10.92, 4.45], "Al19": [9.51, 6.64, 3.52], "Al20": [9.07, 0.08, 4.43], "Al21": [2.03, 7.95, 8.75], "La22": [8.03, 2.12, 7.08], "La23": [11.22, 7.58, 7.05], "La24": [10.89, 3.4, 4.6], "La25": [10.33, 2.48, 10.2], "La26": [11.61, 0.79, 6.89], "La27": [2.59, 9.81, 5.88], "La28": [4.68, 11.22, 0.88], "La29": [6.4, 4.93, 4.74], "La30": [2.49, 4.85, 9.91], "La31": [4.94, 7.1, 7.62], "La32": [2.52, 1.21, 9.29], "La33": [8.25, 9.52, 1.08], "La34": [7.91, 5.55, 9.33], "La35": [8.18, 4.66, 1.39], "La36": [7.71, 8.44, 5.52], "La37": [4.89, 7.22, 0.02], "La38": [5.85, 3.12, 10.69], "La39": [0.9, 8.65, 0.45], "La40": [3.65, 1.87, 5.25], "La41": [10.57, 10.08, 9.61], "La42": [3.56, 4.71, 2.23], "O43": [9.11, 0.75, 8.87], "O44": [8.82, 0.12, 2.7], "O45": [9.65, 6.81, 5.29], "O46": [10.56, 2.89, 7.22], "O47": [4.68, 3.48, 3.88], "O48": [9.83, 9.89, 4.88], "O49": [9.22, 5.48, -0.69], "O50": [0.68, 5.33, 6.11], "O51": [7.92, 3.22, 9.22], "O52": [4.08, 0.08, 10.56], "O53": [10.43, 5.29, 2.9], "O54": [11.34, 1.49, 2.53], "O55": [7.36, 6.26, 6.75], "O56": [5.52, 7.23, 5.2], "O57": [8.68, 4.12, 5.49], "O58": [3.75, 9.01, 11.64], "O59": [9.81, 11.26, 0.18], "O60": [1.78, 3.25, 4.93], "O61": [10.53, 8.25, 11.41], "O62": [6.6, 7.56, 9.55], "O63": [9.93, 1.41, 5.13], "O64": [9.84, 5.5, 7.81], "O65": [6.07, 9.25, 0.84], "O66": [1.69, 0.32, 4.42], "O67": [11.75, 6.11, 0.35], "O68": [5.41, 0.83, 3.42], "O69": [0.8, 8.3, 4.4], "O70": [10.1, 8.11, 2.78], "O71": [1.58, 6.9, 2.04], "O72": [3.97, 3.02, 9.0], "O73": [4.21, 9.69, 8.34], "O74": [3.37, 7.13, 9.54], "O75": [4.88, 10.88, 5.86], "O76": [2.4, 1.2, 1.7], "O77": [0.5, 7.11, 8.93], "O78": [2.4, 7.83, 7.04], "O79": [4.92, 2.62, 1.3], "O80": [9.18, 8.35, 8.1], "O81": [8.06, 9.93, 10.06], "O82": [2.54, 0.83, 6.97], "O83": [7.84, 6.34, 3.25], "O84": [6.92, 0.94, 11.19], "O85": [3.41, 8.65, 3.8], "O86": [6.45, 0.52, 8.38], "O87": [5.79, 3.03, 6.52], "O88": [11.96, 4.01, 9.31], "O89": [1.6, 2.62, 10.98], "O90": [6.64, 9.19, 7.42], "O91": [9.86, 2.6, 12.53], "O92": [7.56, -0.02, 5.32], "O93": [5.54, 5.1, 8.67], "O94": [6.94, 5.09, 11.51], "O95": [2.67, 5.9, 4.26], "O96": [6.22, 9.33, 3.75], "O97": [4.9, 6.7, 2.41], "O98": [0.39, 9.89, 7.0], "O99": [1.85, 9.47, 9.71], "O100": [11.72, 0.84, 9.28], "O101": [1.25, 4.02, 1.84], "O102": [11.96, 10.05, 2.72], "O103": [3.56, 4.73, 6.75], "O104": [7.18, 3.36, 3.02], "Si105": [3.58, 5.05, -0.03]}}, "gap_in_hse06_ev": 5.29, "gap_in_r2scan_ev": 4.23, "levels": [{"charges": "+2/+1", "above_valence_edge_in_hse06_ev": 3.8, "below_conduction_edge_in_hse06_ev": 1.49, "above_valence_edge_in_r2scan_ev": 2.96}, {"charges": "+1/0", "above_valence_edge_in_hse06_ev": 3.56, "below_conduction_edge_in_hse06_ev": 1.74, "above_valence_edge_in_r2scan_ev": 2.81}, {"charges": "0/−1", "above_valence_edge_in_hse06_ev": 4.73, "below_conduction_edge_in_hse06_ev": 0.57, "above_valence_edge_in_r2scan_ev": 3.89}, {"charges": "−1/−2", "above_valence_edge_in_hse06_ev": 3.94, "below_conduction_edge_in_hse06_ev": 1.35, "above_valence_edge_in_r2scan_ev": 3.16}, {"charges": "+2/0", "above_valence_edge_in_hse06_ev": 3.68, "below_conduction_edge_in_hse06_ev": 1.61, "above_valence_edge_in_r2scan_ev": 2.89}, {"charges": "0/−2", "above_valence_edge_in_hse06_ev": 4.33, "below_conduction_edge_in_hse06_ev": 0.96, "above_valence_edge_in_r2scan_ev": 3.53}], "vertical_levels": [{"from_charge": "+2", "to_charge": "+1", "above_valence_edge_in_hse06_ev": 5.45, "below_conduction_edge_in_hse06_ev": -0.16, "notes_on_hse06": ["Here it lies within the conduction band."]}, {"from_charge": "+1", "to_charge": "+2", "above_valence_edge_in_hse06_ev": 2.01, "below_conduction_edge_in_hse06_ev": 3.28}, {"from_charge": "+1", "to_charge": "0", "above_valence_edge_in_hse06_ev": 4.62, "below_conduction_edge_in_hse06_ev": 0.67}, {"from_charge": "0", "to_charge": "+1", "above_valence_edge_in_hse06_ev": 2.32, "below_conduction_edge_in_hse06_ev": 2.97}, {"from_charge": "0", "to_charge": "−1", "above_valence_edge_in_hse06_ev": 5.7, "below_conduction_edge_in_hse06_ev": -0.4, "notes_on_hse06": ["Here it lies within the conduction band."]}, {"from_charge": "−1", "to_charge": "0", "above_valence_edge_in_hse06_ev": 3.67, "below_conduction_edge_in_hse06_ev": 1.63}, {"from_charge": "−1", "to_charge": "−2", "above_valence_edge_in_hse06_ev": 5.81, "below_conduction_edge_in_hse06_ev": -0.52, "notes_on_hse06": ["Here it lies within the conduction band."]}, {"from_charge": "−2", "to_charge": "−1", "above_valence_edge_in_hse06_ev": 3.16, "below_conduction_edge_in_hse06_ev": 2.14}], "u_by_charge_in_hse06_ev": {"+1": -0.24, "0": 1.17, "−1": -0.78}, "states_in_hse06": [{"charge": "+2", "unpaired_electrons": 0, "carriers": "on or beside the defect", "lowest_of_the_charges_tried_at_fermi_levels": "below 3.68 eV", "formation_energy_in_r2scan_ev": 1.89, "correction_included_in_hse06_ev": 0.61, "bonds_of_the_added_Si": "O at 1.73, O at 1.81, La at 3.06, La at 3.12, La at 3.18 Å", "new_bonds_between_anions": ["O93–Si105 at 1.81 Å", "O94–Si105 at 1.72 Å"], "other_minima": [{"uncorrected_energy_over_this_in_hse06_ev": 0.06, "unpaired_electrons": 0}, {"uncorrected_energy_over_this_in_hse06_ev": 0.3, "unpaired_electrons": 0}, {"uncorrected_energy_over_this_in_hse06_ev": 0.68, "unpaired_electrons": 2}], "unpaired_electrons_tried_in_either_method": [0, 2], "starts": {"HSE06": 4, "r²SCAN": 19}, "largest_force_ev_per_angstrom": 0.034, "relaxed_positions_of_atoms_that_moved_over_0.15_angstrom": {"Al2": [7.76, 8.42, 8.7], "Al3": [3.62, 9.93, 10.21], "Al4": [2.44, 5.08, 5.62], "Al5": [9.92, 1.23, 1.63], "Al7": [2.16, 7.61, 3.54], "Al8": [1.13, 0.54, 2.78], "Al9": [10.74, 6.79, 10.88], "Al10": [7.98, 11.25, 9.25], "Al12": [5.56, 10.39, 7.69], "Al14": [5.72, 2.3, 2.85], "Al18": [5.89, 10.9, 4.65], "La22": [8.02, 2.06, 6.88], "La25": [10.26, 2.15, 10.27], "La26": [11.43, 0.62, 6.89], "La28": [4.2, 10.98, 1.51], "La30": [2.15, 4.7, 10.02], "La33": [8.12, 10.08, 0.71], "La34": [7.9, 5.2, 9.31], "La37": [4.92, 7.69, -0.04], "La38": [6.18, 1.92, 10.61], "La39": [0.68, 8.74, 0.5], "La40": [3.48, 1.99, 5.32], "La41": [10.83, 9.89, 9.54], "La42": [3.55, 5.0, 2.25], "O43": [9.35, 0.39, 8.24], "O46": [10.88, 2.91, 7.02], "O47": [4.59, 3.49, 3.57], "O48": [9.7, 9.85, 4.78], "O49": [8.85, 5.86, -0.58], "O50": [1.05, 5.41, 6.62], "O51": [8.1, 2.92, 9.05], "O52": [4.2, 0.26, 10.7], "O53": [10.52, 5.17, 2.96], "O54": [11.38, 1.73, 2.59], "O55": [7.26, 6.04, 6.83], "O58": [3.6, 9.12, 11.77], "O59": [10.11, 11.43, 0.2], "O60": [1.91, 3.58, 4.82], "O61": [10.46, 8.45, 11.48], "O62": [6.69, 7.3, 9.54], "O65": [5.89, 9.61, 0.74], "O66": [1.62, 0.52, 4.43], "O67": [11.54, 6.22, 0.36], "O68": [5.16, 0.85, 3.78], "O70": [10.31, 7.94, 2.8], "O72": [3.24, 3.19, 8.36], "O73": [4.44, 9.53, 8.72], "O74": [3.26, 6.91, 9.58], "O75": [4.88, 10.69, 6.09], "O77": [0.38, 7.37, 9.0], "O78": [2.58, 7.94, 7.15], "O79": [5.46, 1.65, 1.26], "O80": [9.16, 8.11, 7.75], "O81": [8.29, 9.63, 9.83], "O82": [2.49, 0.66, 6.92], "O83": [7.89, 6.18, 3.24], "O84": [8.12, 0.7, 10.88], "O85": [3.44, 8.82, 3.63], "O86": [6.53, 0.38, 8.52], "O88": [11.58, 4.07, 9.57], "O89": [1.5, 2.49, 10.9], "O90": [6.66, 9.03, 7.43], "O93": [5.35, 4.79, 9.08], "O94": [6.71, 4.28, 11.35], "O95": [2.72, 6.14, 4.26], "O97": [4.93, 6.89, 2.27], "O98": [0.42, 9.74, 6.97], "O101": [1.47, 4.22, 1.38], "O102": [11.89, 10.17, 2.78], "O103": [4.01, 5.05, 6.5], "Si105": [4.6, 4.67, -0.73]}}, {"charge": "+1", "unpaired_electrons": 1, "carriers": "on or beside the defect", "formation_energy_in_r2scan_ev": 4.85, "correction_included_in_hse06_ev": 0.19, "bonds_of_the_added_Si": "O at 1.71, La at 2.94, La at 2.99, La at 3.58 Å", "new_bonds_between_anions": ["O94–Si105 at 1.71 Å"], "atoms_with_most_spin": [{"atom": "Si105", "spin": 0.57}], "other_minima": [{"uncorrected_energy_over_this_in_hse06_ev": 0.09, "unpaired_electrons": 1}, {"uncorrected_energy_over_this_in_hse06_ev": 1.03, "unpaired_electrons": 3, "carriers": "some away from the defect"}], "unpaired_electrons_tried_in_either_method": [1, 3], "starts": {"HSE06": 3, "r²SCAN": 26}, "largest_force_ev_per_angstrom": 0.04, "relaxed_positions_of_atoms_that_moved_over_0.15_angstrom": {"Al3": [3.48, 9.83, 10.22], "Al4": [2.32, 5.11, 5.65], "Al5": [9.97, 1.13, 1.55], "Al7": [2.1, 7.68, 3.64], "Al8": [1.12, 0.53, 2.84], "Al9": [10.97, 6.4, 10.74], "Al10": [7.87, 11.49, 9.14], "Al11": [1.39, 2.5, 1.12], "Al12": [5.46, 10.48, 7.66], "Al14": [5.74, 2.23, 2.68], "Al18": [5.85, 10.95, 4.64], "La22": [8.0, 2.2, 6.75], "La25": [10.07, 2.5, 10.11], "La26": [11.32, 0.64, 6.94], "La27": [2.5, 9.91, 5.99], "La28": [3.96, 10.75, 1.64], "La32": [2.31, 1.2, 9.24], "La33": [7.49, 10.78, 0.72], "La34": [7.78, 5.39, 9.31], "La37": [4.87, 7.5, 0.01], "La38": [5.7, 1.8, 10.53], "La39": [0.52, 8.64, 0.51], "La40": [3.53, 2.01, 5.25], "La41": [10.64, 9.9, 9.73], "La42": [3.38, 4.98, 2.64], "O43": [9.19, 0.53, 8.08], "O44": [8.83, 0.34, 2.65], "O46": [10.79, 2.94, 7.0], "O47": [4.69, 3.41, 3.57], "O48": [9.7, 9.93, 4.81], "O49": [9.21, 5.25, -0.77], "O51": [8.06, 3.15, 8.85], "O52": [3.94, 0.17, 10.79], "O54": [11.41, 1.64, 2.51], "O58": [3.45, 9.01, 11.79], "O59": [9.99, 11.18, 0.24], "O60": [2.04, 3.68, 4.63], "O61": [10.6, 8.05, 11.25], "O65": [5.67, 9.51, 0.78], "O66": [1.54, 0.54, 4.51], "O68": [5.11, 0.84, 3.73], "O69": [0.79, 8.5, 4.49], "O70": [10.29, 8.0, 2.84], "O72": [4.0, 2.83, 8.89], "O73": [4.26, 9.69, 8.65], "O74": [3.39, 7.01, 9.64], "O75": [4.8, 10.8, 6.06], "O76": [2.44, 1.3, 1.92], "O77": [0.61, 6.89, 8.87], "O78": [2.53, 7.91, 7.15], "O79": [5.66, 1.17, 1.23], "O81": [8.11, 9.92, 9.88], "O84": [7.94, 1.09, 10.69], "O85": [3.37, 8.93, 3.67], "O87": [5.71, 3.1, 6.37], "O89": [2.01, 2.7, 11.04], "O92": [7.49, 0.11, 5.27], "O94": [6.86, 5.5, 11.64], "O95": [2.77, 6.34, 4.51], "O96": [6.11, 9.42, 3.8], "O97": [4.76, 6.89, 2.4], "O98": [0.39, 9.82, 7.13], "O100": [11.53, 0.84, 9.37], "O104": [7.17, 3.19, 2.96], "Si105": [5.06, 4.49, 0.21]}}, {"charge": "0", "unpaired_electrons": 0, "carriers": "on or beside the defect", "lowest_of_the_charges_tried_at_fermi_levels": "above 3.68 eV and below 4.33 eV", "formation_energy_in_r2scan_ev": 7.66, "bonds_of_the_added_Si": "O at 1.74, La at 2.72, La at 3.17 Å", "new_bonds_between_anions": ["O94–Si105 at 1.74 Å"], "other_minima": [{"uncorrected_energy_over_this_in_hse06_ev": 0.09, "unpaired_electrons": 0}], "unpaired_electrons_tried_in_either_method": [0, 2], "starts": {"HSE06": 2, "r²SCAN": 25}, "largest_force_ev_per_angstrom": 0.051, "relaxed_positions_of_atoms_that_moved_over_0.15_angstrom": {"Al2": [7.7, 8.57, 8.81], "Al3": [3.49, 9.88, 10.22], "Al4": [2.35, 5.11, 5.58], "Al5": [10.14, 1.0, 1.54], "Al7": [2.14, 7.71, 3.61], "Al8": [1.18, 0.55, 2.88], "Al9": [10.94, 6.44, 10.75], "Al10": [7.9, 11.46, 9.08], "Al11": [1.46, 2.54, 1.14], "Al12": [5.47, 10.48, 7.68], "Al14": [5.65, 2.36, 2.6], "Al15": [4.93, 8.14, 3.74], "Al18": [5.84, 11.0, 4.59], "La22": [8.0, 2.16, 6.66], "La25": [10.09, 2.54, 10.09], "La26": [11.33, 0.65, 6.92], "La27": [2.54, 9.92, 6.02], "La28": [4.03, 10.8, 1.6], "La29": [6.47, 4.85, 4.61], "La30": [2.55, 4.7, 9.96], "La32": [2.31, 1.2, 9.26], "La33": [7.53, 10.81, 0.69], "La34": [7.79, 5.28, 9.29], "La35": [8.2, 4.35, 1.43], "La37": [4.78, 7.56, 0.01], "La38": [5.81, 1.94, 10.53], "La39": [0.4, 8.82, 0.49], "La40": [3.53, 2.04, 5.25], "La41": [10.66, 9.89, 9.68], "La42": [3.51, 5.04, 2.53], "O43": [9.18, 0.42, 7.95], "O44": [8.95, 0.23, 2.61], "O46": [10.9, 2.95, 6.95], "O47": [4.7, 3.48, 3.71], "O49": [9.19, 5.3, -0.74], "O50": [0.77, 5.44, 6.16], "O51": [8.21, 3.11, 8.68], "O52": [3.98, 0.22, 10.78], "O54": [11.47, 1.68, 2.55], "O58": [3.46, 9.06, 11.78], "O59": [10.34, 10.97, 0.34], "O60": [2.01, 3.68, 4.59], "O61": [10.52, 8.08, 11.25], "O62": [6.68, 7.42, 9.62], "O65": [5.72, 9.55, 0.69], "O66": [1.58, 0.56, 4.54], "O68": [5.07, 0.9, 3.69], "O69": [0.8, 8.47, 4.5], "O70": [10.26, 8.02, 2.84], "O72": [3.96, 2.87, 8.92], "O73": [4.27, 9.69, 8.66], "O74": [3.39, 6.97, 9.65], "O75": [4.85, 10.81, 6.06], "O76": [2.48, 1.3, 1.92], "O78": [2.57, 7.89, 7.17], "O79": [5.76, 1.16, 1.2], "O80": [9.18, 8.23, 7.98], "O81": [8.14, 9.89, 9.87], "O83": [7.89, 6.13, 3.18], "O84": [8.09, 1.07, 10.62], "O85": [3.35, 9.02, 3.78], "O89": [1.85, 2.65, 11.04], "O91": [9.99, 2.41, 12.41], "O92": [7.5, 0.1, 5.2], "O94": [7.07, 3.89, 11.15], "O95": [2.82, 6.34, 4.45], "O96": [6.1, 9.49, 3.76], "O97": [4.62, 7.15, 2.35], "O98": [0.41, 9.81, 7.12], "O100": [11.48, 0.84, 9.37], "O101": [1.43, 4.19, 1.72], "O102": [11.94, 10.19, 2.87], "O104": [7.2, 3.09, 3.04], "Si105": [5.22, 4.47, 0.5]}}, {"charge": "−1", "unpaired_electrons": 1, "carriers": "on or beside the defect", "formation_energy_in_r2scan_ev": 11.55, "correction_included_in_hse06_ev": 0.01, "bonds_of_the_added_Si": "O at 1.81, La at 2.86, La at 3.01, La at 3.50 Å", "new_bonds_between_anions": ["O94–Si105 at 1.81 Å"], "atoms_with_most_spin": [{"atom": "La42", "spin": 0.19, "from_the_added_atom_angstrom": 2.9, "bonds": "O at 2.29, O at 2.35, O at 2.40, O at 2.46, O at 2.86, Si at 2.86, O at 3.02 Å"}, {"atom": "La30", "spin": 0.18, "from_the_added_atom_angstrom": 3.5, "bonds": "O at 2.41, O at 2.42, O at 2.50, O at 2.56, O at 2.75, Si at 3.50 Å"}, {"atom": "La37", "spin": 0.16, "from_the_added_atom_angstrom": 3.0, "bonds": "O at 2.35, O at 2.42, O at 2.44, O at 2.46, O at 2.71, Si at 3.01 Å"}, {"atom": "Si105", "spin": 0.16}], "unpaired_electrons_tried_in_either_method": [1], "starts": {"HSE06": 2, "r²SCAN": 21}, "largest_force_ev_per_angstrom": 0.048, "relaxed_positions_of_atoms_that_moved_over_0.15_angstrom": {"Al2": [7.71, 8.56, 8.75], "Al3": [3.47, 9.9, 10.22], "Al4": [2.29, 5.04, 5.5], "Al5": [10.13, 1.0, 1.55], "Al7": [2.13, 7.7, 3.63], "Al8": [1.17, 0.53, 2.9], "Al9": [10.94, 6.44, 10.74], "Al10": [7.92, 11.43, 9.09], "Al11": [1.46, 2.53, 1.19], "Al12": [5.47, 10.48, 7.68], "Al14": [5.7, 2.28, 2.68], "Al15": [4.94, 8.12, 3.73], "Al16": [11.35, 4.4, 7.87], "Al18": [5.84, 10.97, 4.62], "La22": [7.99, 2.13, 6.68], "La25": [10.05, 2.59, 10.1], "La26": [11.33, 0.67, 6.94], "La27": [2.52, 9.94, 6.02], "La28": [4.02, 10.78, 1.6], "La30": [2.76, 4.71, 10.11], "La32": [2.29, 1.27, 9.26], "La33": [7.55, 10.76, 0.69], "La34": [7.66, 5.23, 9.4], "La35": [8.2, 4.38, 1.44], "La37": [4.77, 7.54, -0.05], "La38": [5.83, 1.93, 10.55], "La39": [0.41, 8.78, 0.49], "La40": [3.49, 2.07, 5.22], "La41": [10.68, 9.91, 9.69], "La42": [3.54, 5.06, 2.45], "O43": [9.19, 0.4, 7.97], "O44": [8.93, 0.25, 2.62], "O46": [10.88, 2.96, 7.01], "O47": [4.68, 3.45, 3.61], "O49": [9.17, 5.31, -0.73], "O51": [8.12, 3.08, 8.69], "O52": [3.95, 0.23, 10.78], "O54": [11.47, 1.66, 2.57], "O58": [3.42, 9.09, 11.79], "O59": [10.32, 10.96, 0.36], "O60": [1.89, 3.62, 4.52], "O61": [10.5, 8.08, 11.25], "O65": [5.71, 9.57, 0.68], "O66": [1.56, 0.5, 4.56], "O68": [5.08, 0.86, 3.72], "O69": [0.81, 8.47, 4.51], "O70": [10.23, 8.03, 2.86], "O71": [1.48, 7.02, 2.14], "O72": [4.04, 2.84, 8.91], "O73": [4.27, 9.69, 8.67], "O74": [3.4, 6.99, 9.62], "O75": [4.84, 10.79, 6.07], "O76": [2.49, 1.31, 1.99], "O78": [2.56, 7.9, 7.16], "O79": [5.75, 1.18, 1.24], "O80": [9.16, 8.25, 7.86], "O81": [8.16, 9.85, 9.84], "O83": [7.87, 6.16, 3.27], "O84": [8.13, 1.0, 10.64], "O85": [3.36, 8.99, 3.79], "O87": [5.74, 2.96, 6.37], "O88": [12.11, 3.95, 9.36], "O89": [1.98, 2.65, 11.1], "O91": [10.03, 2.43, 12.41], "O93": [5.45, 5.1, 8.42], "O94": [7.27, 3.7, 11.24], "O95": [2.79, 6.3, 4.43], "O96": [6.11, 9.46, 3.76], "O97": [4.64, 7.14, 2.34], "O100": [11.47, 0.87, 9.4], "O101": [1.42, 4.19, 1.75], "O102": [11.95, 10.18, 2.87], "O103": [3.53, 4.48, 6.57], "O104": [7.21, 3.08, 3.07], "Si105": [5.31, 4.59, 0.25]}}, {"charge": "−2", "unpaired_electrons": 0, "lowest_of_the_charges_tried_at_fermi_levels": "above 4.33 eV", "formation_energy_in_r2scan_ev": 14.71, "correction_included_in_hse06_ev": 0.17, "bonds_of_the_added_Si": "Al at 2.48, La at 2.83, La at 2.95, La at 2.99, La at 3.10 Å", "unpaired_electrons_tried_in_either_method": [0], "starts": {"HSE06": 1, "r²SCAN": 11}, "largest_force_ev_per_angstrom": 0.026, "relaxed_positions_of_atoms_that_moved_over_0.15_angstrom": {"Al2": [7.84, 8.37, 8.77], "Al3": [3.69, 9.89, 10.21], "Al4": [2.43, 5.16, 5.77], "Al5": [9.99, 1.12, 1.7], "Al6": [4.79, 3.86, 7.5], "Al7": [2.03, 7.74, 3.58], "Al8": [1.21, 0.58, 2.75], "Al9": [10.79, 6.8, 10.89], "Al10": [7.95, 11.28, 9.18], "Al11": [2.1, 2.84, 0.79], "Al12": [5.63, 10.33, 7.68], "Al14": [5.67, 2.27, 2.79], "Al16": [11.29, 4.25, 7.88], "Al18": [5.82, 10.89, 4.61], "Al21": [2.17, 7.98, 8.86], "La22": [7.94, 2.04, 6.72], "La23": [11.39, 7.41, 7.07], "La24": [10.96, 3.29, 4.41], "La25": [10.13, 2.18, 10.4], "La26": [11.36, 0.63, 6.88], "La28": [4.21, 10.83, 1.5], "La30": [2.19, 4.78, 9.72], "La31": [5.06, 7.0, 7.65], "La33": [7.96, 10.12, 0.65], "La34": [7.98, 5.1, 9.33], "La35": [8.2, 4.5, 1.41], "La36": [7.67, 8.36, 5.33], "La37": [4.75, 7.32, -0.04], "La38": [6.18, 2.1, 10.72], "La39": [0.69, 8.72, 0.49], "La40": [3.45, 2.05, 5.33], "La41": [10.78, 9.9, 9.54], "La42": [3.3, 4.99, 2.74], "O43": [9.32, 0.24, 8.13], "O45": [9.8, 6.77, 5.26], "O46": [11.18, 2.94, 6.76], "O47": [4.61, 3.41, 3.65], "O49": [8.86, 5.97, -0.53], "O50": [1.25, 5.35, 7.02], "O51": [8.38, 2.89, 8.68], "O52": [4.17, 0.22, 10.74], "O54": [11.2, 1.45, 2.92], "O55": [7.41, 6.28, 6.6], "O58": [3.6, 9.01, 11.75], "O59": [10.11, 11.38, 0.23], "O60": [2.01, 3.79, 4.74], "O61": [10.51, 8.46, 11.47], "O62": [6.74, 7.25, 9.56], "O63": [9.71, 1.43, 5.17], "O64": [9.94, 5.34, 7.63], "O65": [5.83, 9.37, 0.69], "O66": [1.66, 0.57, 4.43], "O67": [11.58, 6.16, 0.36], "O68": [5.07, 0.84, 3.78], "O69": [0.78, 8.58, 4.46], "O70": [10.25, 8.1, 2.8], "O72": [3.37, 3.13, 8.19], "O73": [4.51, 9.5, 8.72], "O74": [3.38, 6.96, 9.61], "O75": [4.91, 10.6, 6.09], "O77": [0.52, 7.33, 9.07], "O78": [2.59, 7.95, 7.18], "O79": [5.65, 1.36, 1.29], "O80": [9.41, 8.06, 8.11], "O81": [8.22, 9.67, 9.85], "O82": [2.47, 0.64, 6.95], "O83": [7.84, 6.44, 3.43], "O84": [8.12, 0.73, 10.8], "O85": [3.36, 8.91, 3.59], "O87": [5.69, 2.87, 6.37], "O88": [11.43, 3.95, 9.56], "O90": [6.81, 9.02, 7.44], "O91": [10.04, 2.66, 12.72], "O93": [5.73, 4.88, 8.49], "O94": [7.79, 3.65, 11.15], "O95": [2.42, 6.44, 4.6], "O96": [6.07, 9.44, 3.65], "O97": [4.77, 6.86, 2.38], "O98": [0.43, 9.74, 7.01], "O99": [1.97, 9.57, 9.74], "O103": [4.08, 5.04, 6.34], "Si105": [3.94, 4.33, 0.06]}}]}